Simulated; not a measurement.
{"formula": "Hg2SeO2F2", "space_group": "P2/c", "property": "band gap", "method": {"name": "HSE06, without phonons or spin–orbit coupling, but for the values that name the coupling", "program": "dft", "known_error": "In our tests on crystals other than halides to which it gave 4 to 6 eV, HSE06 missed 14 measured band gaps by 0.4 eV on average, nearly always too narrow, and 28 edges of absorption by as much, either way."}, "notes": ["HSE06's band edges were sought on its k-mesh, at points where the ground state's bands lie at or near their edges, and where its own levels pointed to a narrower gap. So a place that symmetry doesn't fix is usually taken from those bands, and is only rough.", "The change that spin–orbit coupling makes to the gap is from HSE06 made self-consistent with it.", "Coordinates of k are in the reciprocal axes of the conventional cell."], "values": {"band_gap_eV": 4.33, "gap_type": "indirect, but nearly direct", "valence_top_at": "zone-boundary point k = (0.5, 0.5, 0)", "conduction_bottom_at": "near k = (0.45, 0, 0.32)", "least_direct_gap_eV": 4.36, "least_direct_gap_at": "zone-boundary point k = (0.5, 0.5, 0)", "band_gap_with_spin_orbit_eV": 4.36, "least_direct_gap_with_spin_orbit_eV": 4.38}, "structure": {"cell": {"a": 6.556, "b": 4.712, "c": 7.858, "beta": 92.67}, "sites": [["Hg", "4g", 0.3259, 0.0913, 0.0351], ["Se", "2e", 0, 0.4681, 0.25], ["O", "4g", 0.027, 0.2365, 0.0872], ["F", "4g", 0.2918, 0.4695, 0.2988]], "relaxed_in": "r²SCAN+rVV10", "starting_structure": "a calculated one, made by putting other elements into a structure from the Materials Project or the Crystallography Open Database and relaxing it with the learned potential PET-OMat"}, "ground_state": {"method": "r²SCAN+rVV10", "program": "dft", "energy_above_hull_meV_per_atom": 27, "band_gap_eV": 3.55, "band_gap_with_spin_orbit_eV": 3.57, "magnetic_order": "none"}, "run_times": {"this_property": ["HSE06 single point with band energies, 2 runs (14 atoms): 15 s (18 k-points, bands at 2 k-points) and 19 s (24 k-points, bands at 5 k-points) on 16 vCPUs (Intel Xeon).", "HSE06+SOC single point with band energies (14 atoms, 18 k-points, bands at 2 k-points): 51 s on 16 vCPUs (AMD EPYC).", "Together these used 23 vCPU-minutes."]}}